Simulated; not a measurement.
{"formula": "YOF", "space_group": "R-3m", "property": "a dopant's or impurity's charge states, levels and formation energy", "of": {"defect": "Nb on Y's site"}, "series": ["Guests on Y's site in YOF (R-3m)", "Nb on Y's site in different crystals"], "results": {"r²SCAN": {"method": {"name": "r²SCAN supercell at one k-point, searched from several starting structures in PBEsol, corrected for its size, and set against HSE06's band edges, with the energies of the states that are stable or nearly so from a larger supercell of 132 atoms", "program": "VASP 6.6.1 for the supercells and the alignment of the band edges, and our DFT code for the host's permittivities, gap in HSE06 and competing phases, with our own scripts for the search, the relaxations and the size correction", "known_error": "As it's run here, against 33 measured levels of 4d and 5d metals on a site (21 in Si or Ge), this method was 0.18 eV off on average, or 14% of the gap (35% at worst), and mostly too high, where guessing mid-gap is 26% off. Any that it didn't find in the gap (5) count as at its edge. That passed our mark. The tests of the method as it's run here weren't blind: the calculation, and our rules for which values count, were refined after results on those cases had been seen, though nothing was fitted to them. Formation energies were checked only for 8 interstitial 3d metals in Si, and were 0.43 eV (16%) from measured ones on average, and mostly too low.", "formation_energies": "They are VASP's, all lowered by 0.04 eV, which is our DFT code's difference from it on single points at a charge of +2, each with its own elements. That is because VASP's PAW files here are lighter."}, "values": {"host_band_gap_in_HSE06_eV": 6.64, "stable_charges": [2, 1, 0, -2, -3], "further_charges_may_be_stable": true, "transition_levels": [{"charges": "+2/+1", "above_valence_band_eV": 3.83, "below_conduction_band_eV": 2.81}, {"charges": "+1/0", "above_valence_band_eV": 4.26, "below_conduction_band_eV": 2.38}, {"charges": "0/-2", "above_valence_band_eV": 6.12, "below_conduction_band_eV": 0.52}, {"charges": "-2/-3", "above_valence_band_eV": 6.31, "below_conduction_band_eV": 0.33}], "formation_energy_with_fermi_level_at_valence_band_top_eV": {"+2": -6.25, "+1": -2.43, "0": 1.83, "-1": 7.98, "-2": 14.07, "-3": 20.38, "-4": 27.04}, "formation_energy_with_fermi_level_in_mid_gap_eV": 0.38, "growth_for_these_energies": {"favours_the_defect": "most", "chemical_potentials_from_elements_at_0_K_eV": {"Nb": 0.0, "Y": -3.22}, "in_equilibrium_with": ["solid YNbO₃ (structure from our own calculations)", "solid Y₃O₂F₅ (structure by analogy)"]}, "unpaired_electrons": {"+2": 0, "+1": 1, "0": 2, "-2": null, "-3": null}, "capture_of_a_carrier": {"charge_before": 1, "captures": "hole", "zero_phonon_line_eV": 3.83, "relaxation_energy_eV": 1.29, "mean_phonon_energy_meV": 70, "huang_rhys_factor": 18.4, "classical_barrier_to_nonradiative_capture_eV": 1.25, "emission_peak_if_radiative_eV": 2.54, "emission_width_at_300_K_eV": 0.76}}, "bader_charges": {"method": "Bader's partition of r²SCAN's density in our DFT code, on VASP's structures and spins, in units of e. They are usually much smaller than formal charges.", "by_the_cell's_charge": {"+2": {"guest": 2.86, "atom_that_it_replaces": 2.29, "nearest_neighbours": [{"element": "O", "count": 4, "mean_charge": -1.29, "in_the_perfect_crystal": -1.44}, {"element": "F", "count": 1, "mean_charge": -0.81, "in_the_perfect_crystal": -0.85}]}, "+1": {"guest": 2.47, "atom_that_it_replaces": 2.29, "nearest_neighbours": [{"element": "O", "count": 4, "mean_charge": -1.35, "in_the_perfect_crystal": -1.44}, {"element": "F", "count": 1, "mean_charge": -0.83, "in_the_perfect_crystal": -0.85}]}, "0": {"guest": 2.07, "atom_that_it_replaces": 2.29, "nearest_neighbours": [{"element": "O", "count": 4, "mean_charge": -1.4, "in_the_perfect_crystal": -1.44}, {"element": "F", "count": 4, "mean_charge": -0.84, "in_the_perfect_crystal": -0.85}]}, "−2": {"guest": 1.15, "atom_that_it_replaces": 2.29, "nearest_neighbours": [{"element": "O", "count": 3, "mean_charge": -1.41, "in_the_perfect_crystal": -1.44}, {"element": "F", "count": 1, "mean_charge": -0.85, "in_the_perfect_crystal": -0.85}]}, "−3": {"guest": 0.91, "atom_that_it_replaces": 2.29, "nearest_neighbours": [{"element": "O", "count": 4, "mean_charge": -1.42, "in_the_perfect_crystal": -1.44}]}}}, "second_code": {"method": "Our DFT code repeated the stable states in r²SCAN as single points on VASP's structures and spins, with its own PAW files and its own energies of the elements. It then searched each for a lower electronic state, with the spin free and the atoms held. The structures, the band edges, any change in a larger supercell and any hydrogen-like estimate are taken from the first calculation, so those aren't checked.", "levels_above_valence_band": {"(+2/+1)": {"VASP_eV": 3.83, "dft_eV": 3.85, "difference_as_percent_of_the_gap": 0.4}, "(+1/0)": {"VASP_eV": 4.26, "dft_eV": 4.28, "difference_as_percent_of_the_gap": 0.3}, "(0/−2)": {"VASP_eV": 6.12, "dft_eV": 6.09, "difference_as_percent_of_the_gap": -0.4}, "(−2/−3)": {"VASP_eV": 6.31, "dft_eV": 6.3, "difference_as_percent_of_the_gap": -0.2}}, "formation_energy_from_the_elements_in_mid_gap": {"VASP_eV": 3.65, "dft_eV": 3.6, "difference_as_percent": -1.1}, "search_by_charge": {"+2": "It found no state more than 0.05 eV lower.", "+1": "It found no state more than 0.05 eV lower.", "0": "It found no state more than 0.05 eV lower.", "−2": "It found no state more than 0.05 eV lower.", "−3": "It found no state more than 0.05 eV lower."}}, "g0w0": {"method": "Our DFT code ran G₀W₀ from r²SCAN, without spin–orbit coupling, on the host's own cell, with a k-mesh of 8×8×4, and on the defect's closed shells, with the supercell's 66 sites and one k-point. A closed shell's quasiparticle gives the level with the atoms held, and our own code corrects that for the cell's size, taking its charge as a point. VASP's energy of the relaxation that follows is added where an electron leaves, and subtracted where one arrives. A level that takes several electrons at once is the mean of its steps. These levels weren't converged in the cell's size or checked against measurements, and a d or f level can depend strongly on the functional from which G₀W₀ starts.", "host's_gap_eV": 7.62, "levels": {"(+2/+1)": {"r²SCAN's_level_as_percent_of_HSE06's_gap": 58, "G₀W₀'s_level_above_its_valence_band_eV": 4.08, "as_percent_of_its_gap": 54, "steps": [{"from_charge": 2, "to_charge": 1, "G₀W₀'s_level_with_the_atoms_held_eV": 5.49, "r²SCAN's_relaxation_energy_eV": 1.32, "change_in_a_larger_supercell_eV": -0.09}]}}}}, "HSE06": {"method": {"name": "HSE06 supercell at one k-point, with the atoms relaxed from where r²SCAN left them after a search in PBEsol, and also from where the other hybrid did, and corrected for its size, with r²SCAN's changes of energy in a larger supercell of 132 atoms", "program": "Our DFT code, after the semilocal runs in VASP 6.6.1, with our own scripts for the search, the relaxations and the size correction", "known_error": "As it's run here, against 33 measured levels of 4d and 5d metals on a site (21 in Si or Ge), this method was 0.12 eV off on average, or 10% of the gap (32% at worst), and mostly too high, where guessing mid-gap is 26% off. Any that it didn't find in the gap (6) count as at its edge. That passed our mark. The tests of the method as it's run here weren't blind: the calculation, and our rules for which values count, were refined after results on those cases had been seen, though nothing was fitted to them."}, "values": {"host_band_gap_eV": 6.64, "stable_charges": [2, 1, 0, -2, -3], "transition_levels": [{"charges": "+2/+1", "above_valence_band_eV": 3.79, "below_conduction_band_eV": 2.85}, {"charges": "+1/0", "above_valence_band_eV": 4.3, "below_conduction_band_eV": 2.34}, {"charges": "0/-2", "above_valence_band_eV": 6.08, "below_conduction_band_eV": 0.56}, {"charges": "-2/-3", "above_valence_band_eV": 6.45, "below_conduction_band_eV": 0.19}], "capture_of_a_carrier": {"charge_before": 1, "captures": "hole", "zero_phonon_line_eV": 3.79, "relaxation_energy_eV": 1.41, "mean_phonon_energy_meV": 70, "huang_rhys_factor": 20.1, "classical_barrier_to_nonradiative_capture_eV": 1.01, "emission_peak_if_radiative_eV": 2.39, "emission_width_at_300_K_eV": 0.79}, "further_charges_may_be_stable": true}}, "DD-RSH-CAM": {"method": {"name": "DD-RSH-CAM supercell at one k-point, with the atoms relaxed from where r²SCAN left them after a search in PBEsol, and corrected for its size, with r²SCAN's changes of energy in a larger supercell of 132 atoms", "program": "Our DFT code, after the semilocal runs in VASP 6.6.1, with our own scripts for the search, the relaxations and the size correction", "known_error": "As it's run here, against 31 measured levels of 4d and 5d metals on a site (21 in Si or Ge), this method was 0.17 eV off on average, or 13% of the gap (32% at worst), and mostly too high, where guessing mid-gap is 25% off. Any that it didn't find in the gap (6) count as at its edge. That passed our mark. It gave no value for 2 more. The tests of the method as it's run here weren't blind: the calculation, and our rules for which values count, were refined after results on those cases had been seen, though nothing was fitted to them."}, "values": {"host_band_gap_eV": 8.52, "stable_charges": [2, 1, 0, -2, -3, -4], "further_charges_may_be_stable": true, "transition_levels": [{"charges": "+2/+1", "above_valence_band_eV": 4.88, "below_conduction_band_eV": 3.64}, {"charges": "+1/0", "above_valence_band_eV": 5.37, "below_conduction_band_eV": 3.16}, {"charges": "0/-2", "above_valence_band_eV": 7.35, "below_conduction_band_eV": 1.18}, {"charges": "-2/-3", "above_valence_band_eV": 7.63, "below_conduction_band_eV": 0.89}, {"charges": "-3/-4", "above_valence_band_eV": 8.18, "below_conduction_band_eV": 0.35}], "capture_of_a_carrier": {"charge_before": 1, "captures": "hole", "zero_phonon_line_eV": 4.88, "relaxation_energy_eV": 1.61, "mean_phonon_energy_meV": 71, "huang_rhys_factor": 22.8, "classical_barrier_to_nonradiative_capture_eV": 1.67, "emission_peak_if_radiative_eV": 3.27, "emission_width_at_300_K_eV": 0.85}}}}, "agreement": "The functionals r²SCAN, HSE06 and DD-RSH-CAM agree that this defect can turn positive (a donor level) or negative (an acceptor level), but not on its charges: in r²SCAN and HSE06 it is stable at a charge of +2, +1, 0, −2 and −3; in DD-RSH-CAM at +2, +1, 0, −2, −3 and −4. A level counts here however deep it is, and needn't dope the crystal. Further charges may be stable in each. Of the levels that can be compared, (−2/−3) differs most: r²SCAN, HSE06 and DD-RSH-CAM put it 95%, 97% and 90% of the way up their gaps, and differ by 7% of the gap. These results aren't independent: the hybrids start from r²SCAN's structures and spins, or from each other's, and try no other charge, and r²SCAN takes HSE06's band edges. At a charge of −3 their spins differ, with a net moment of 1 μB in r²SCAN, 3 μB in HSE06 and 3 μB in DD-RSH-CAM.", "formation_energy_from_the_elements_in_mid_gap": {"about": "The guest comes from its element at 0 K, and any atom that it replaces returns to its own, so no compound limits their chemical potentials. The Fermi level is in the middle of HSE06's gap, and each method has its own lowest charge there. The elements have r²SCAN's structures and magnetic orders in each method, but for weak moments and moves worth under 0.05 eV, and any change that r²SCAN found in a larger supercell is added in each. Unless it's noted otherwise, the r²SCAN and rev-vdW-DF2 values are VASP's, shifted by our DFT code's difference from it on single points in r²SCAN. The HSE06 value comes from the same code and supercells as its levels, with no dispersion forces. The rev-vdW-DF2 value comes from single points in VASP on r²SCAN's structures and spins, at each charge within 0.5 eV of the lowest in r²SCAN. HSE06's and rev-vdW-DF2's formation energies haven't been checked against measurements. HSE06's value rests on elemental Nb and Y, and a hybrid is poorly suited to a metal with partly filled d bands.", "r²SCAN": {"program": "VASP, shifted towards our DFT code", "charge": 2, "energy_eV": 3.6}, "HSE06": {"program": "our DFT code", "charge": 2, "energy_eV": 3.5, "by_charge_with_fermi_level_at_valence_band_top_eV": {"+2": -3.13, "+1": 0.66, "0": 4.96, "−2": 17.12, "−3": 23.58}}, "rev-vdW-DF2": {"program": "VASP, shifted towards our DFT code", "charge": 2, "energy_eV": 3.81}, "agreement": {"on_the_sign": "they agree", "spread_eV": 0.31, "spread_as_percent_of_the_mean_size": 9}}, "explaining_quantities": {"about": "These are for the first supercell, and the charges that came out stable, except those whose energy is only an estimate. Each functional relaxes from the last one's structure, and stops once it's predicted to gain under 8 meV more (16 in r²SCAN, after its first step), so distances may be a few hundredths of an Å off its own minimum, or still the last one's. One k-point can split bonds that should be equal, by as much as 6% for a soft centre in a narrow gap, and so a splitting of that size doesn't show a real distortion. A guest's move off its site may be false too. Orbitals are Kohn–Sham ones at the supercell's one k-point, which misses the band edges, and count from that functional's own valence-band top with no correction for the cell's charge, so they aren't transition levels. The nearest atoms needn't all be bonded.", "host_band_edges_on_r²SCAN's_structure_with_the_mean_potentials_aligned": {"r²SCAN": {"valence_band_top_eV": 0.0, "conduction_band_bottom_eV": 5.5}, "HSE06": {"valence_band_top_eV": -0.74, "conduction_band_bottom_eV": 5.89}}, "host_static_permittivity_in_r²SCAN_principal_values": [11.8, 12.6, 12.6], "r²SCAN": {"moments_and_shares": "within VASP's atomic spheres", "nearest_atoms_of_the_replaced_atom_Å": {"O": [2.26, 2.26, 2.26, 2.27], "F": [2.42, 2.43, 2.43, 2.43]}, "by_charge": {"+2": {"nearest_atoms_Å": {"O": [1.89, 1.89, 1.89, 2.04], "F": [2.11, 2.72, 2.72, 2.76]}, "guest_off_its_site_Å": 0.19, "largest_move_of_a_host_atom_Å": 0.5, "the_cell's_moment_μB": 0, "highest_filled_orbital": {"eV": -0.06, "percent_on_the_guest": 0}, "lowest_empty_orbital": {"eV": 3.9, "percent_on_the_guest": 77}}, "+1": {"no_atom_moved_in_this_functional": true, "nearest_atoms_Å": {"O": [1.95, 1.97, 2.04, 2.12], "F": [2.28, 2.56, 2.71, 2.72]}, "guest_off_its_site_Å": 0.17, "largest_move_of_a_host_atom_Å": 0.3, "the_cell's_moment_μB": 1, "moment_on_the_guest_μB": 0.78, "highest_filled_orbital": {"eV": 3.39, "percent_on_the_guest": 78}, "lowest_empty_orbital": {"eV": 4.19, "percent_on_the_guest": 78}}, "0": {"no_atom_moved_in_this_functional": true, "nearest_atoms_Å": {"O": [2.16, 2.16, 2.16, 2.21], "F": [2.41, 2.45, 2.46, 2.46]}, "guest_off_its_site_Å": 0.06, "largest_move_of_a_host_atom_Å": 0.09, "the_cell's_moment_μB": 2, "moment_on_the_guest_μB": 1.53, "highest_filled_orbital": {"eV": 3.55, "percent_on_the_guest": 81}, "lowest_empty_orbital": {"eV": 5.48, "percent_on_the_guest": 12}}, "-2": {"is_settled": false, "nearest_atoms_Å": {"O": [2.05, 2.05, 2.06, 3.04], "F": [2.26, 3.18], "Y": [2.99, 2.99]}, "guest_off_its_site_Å": 0.87, "largest_move_of_a_host_atom_Å": 0.21, "the_cell's_moment_μB": 2, "moment_on_the_guest_μB": 1.38, "highest_filled_orbital": {"eV": 4.14, "percent_on_the_guest": 68}, "lowest_empty_orbital": {"eV": 5.16, "percent_on_the_guest": 66}}, "-3": {"is_settled": false, "nearest_atoms_Å": {"O": [2.03, 2.19, 2.3, 2.31], "F": [2.56, 2.69, 3.13], "Y": [2.75]}, "guest_off_its_site_Å": 0.67, "largest_move_of_a_host_atom_Å": 0.45, "the_cell's_moment_μB": 1, "moment_on_the_guest_μB": 0.74, "highest_filled_orbital": {"eV": 4.47, "percent_on_the_guest": 40}, "lowest_empty_orbital": {"eV": 5.47, "percent_on_the_guest": 44}}}}, "HSE06": {"moments_and_shares": "Hirshfeld's and Voronoi's, in our DFT code", "nearest_atoms_of_the_replaced_atom_Å": {"O": [2.26, 2.26, 2.26, 2.26], "F": [2.43, 2.43, 2.43, 2.43]}, "by_charge": {"+2": {"nearest_atoms_Å": {"O": [1.87, 1.88, 1.88, 2.02], "F": [2.12, 2.73, 2.74, 2.77]}, "guest_off_its_site_Å": 0.21, "largest_move_of_a_host_atom_Å": 0.52, "the_cell's_moment_μB": 0, "highest_filled_orbital": {"eV": -0.07, "percent_on_the_guest": 0}, "lowest_empty_orbital": {"eV": 5.25, "percent_on_the_guest": 64}}, "+1": {"nearest_atoms_Å": {"O": [1.95, 1.96, 2.03, 2.1], "F": [2.29, 2.57, 2.71, 2.72]}, "guest_off_its_site_Å": 0.16, "largest_move_of_a_host_atom_Å": 0.3, "the_cell's_moment_μB": 1, "moment_on_the_guest_μB": 0.81, "highest_filled_orbital": {"eV": 3.37, "percent_on_the_guest": 67}, "lowest_empty_orbital": {"eV": 5.58, "percent_on_the_guest": 66}}, "0": {"nearest_atoms_Å": {"O": [2.17, 2.16, 2.17, 2.21], "F": [2.4, 2.45, 2.45, 2.45]}, "guest_off_its_site_Å": 0.03, "largest_move_of_a_host_atom_Å": 0.09, "the_cell's_moment_μB": 2, "moment_on_the_guest_μB": 1.63, "highest_filled_orbital": {"eV": 3.51, "percent_on_the_guest": 71}, "lowest_empty_orbital": {"eV": 6.64, "percent_on_the_guest": 8}}, "-2": {"nearest_atoms_Å": {"O": [2.05, 2.05, 2.06, 3.05], "F": [2.26, 3.17], "Y": [3.0, 3.01]}, "guest_off_its_site_Å": 0.84, "largest_move_of_a_host_atom_Å": 0.2, "the_cell's_moment_μB": 2, "moment_on_the_guest_μB": 1.53, "highest_filled_orbital": {"eV": 4.45, "percent_on_the_guest": 39}, "lowest_empty_orbital": {"eV": 6.48, "percent_on_the_guest": 50}}, "-3": {"nearest_atoms_Å": {"O": [2.17, 2.18, 2.18, 3.06], "F": [2.27], "Y": [2.9, 2.98, 3.18]}, "guest_off_its_site_Å": 0.88, "largest_move_of_a_host_atom_Å": 0.31, "the_cell's_moment_μB": 3, "moment_on_the_guest_μB": 2.19, "highest_filled_orbital": {"eV": 4.78, "percent_on_the_guest": 63}, "lowest_empty_orbital": {"eV": 6.84, "percent_on_the_guest": 4}}}}, "DD-RSH-CAM": {"moments_and_shares": "Hirshfeld's and Voronoi's, in our DFT code", "nearest_atoms_of_the_replaced_atom_Å": {"O": [2.26, 2.26, 2.26, 2.26], "F": [2.43, 2.43, 2.43, 2.43]}, "by_charge": {"+2": {"nearest_atoms_Å": {"O": [1.86, 1.87, 1.87, 2.01], "F": [2.09, 2.78, 2.78, 2.82]}, "guest_off_its_site_Å": 0.22, "largest_move_of_a_host_atom_Å": 0.57, "the_cell's_moment_μB": 0, "highest_filled_orbital": {"eV": -0.08, "percent_on_the_guest": 0}, "lowest_empty_orbital": {"eV": 7.29, "percent_on_the_guest": 64}}, "+1": {"nearest_atoms_Å": {"O": [1.93, 1.94, 2.02, 2.08], "F": [2.28, 2.59, 2.73, 2.74]}, "guest_off_its_site_Å": 0.18, "largest_move_of_a_host_atom_Å": 0.32, "the_cell's_moment_μB": 1, "moment_on_the_guest_μB": 0.82, "highest_filled_orbital": {"eV": 3.33, "percent_on_the_guest": 68}, "lowest_empty_orbital": {"eV": 7.69, "percent_on_the_guest": 64}}, "0": {"nearest_atoms_Å": {"O": [2.17, 2.17, 2.17, 2.21], "F": [2.4, 2.45, 2.45, 2.45]}, "guest_off_its_site_Å": 0.03, "largest_move_of_a_host_atom_Å": 0.09, "the_cell's_moment_μB": 2, "moment_on_the_guest_μB": 1.66, "highest_filled_orbital": {"eV": 3.41, "percent_on_the_guest": 72}, "lowest_empty_orbital": {"eV": 8.55, "percent_on_the_guest": 5}}, "-2": {"nearest_atoms_Å": {"O": [2.06, 2.06, 2.08, 3.11], "F": [2.25, 3.21], "Y": [3.0, 3.01]}, "guest_off_its_site_Å": 0.86, "largest_move_of_a_host_atom_Å": 0.23, "the_cell's_moment_μB": 2, "moment_on_the_guest_μB": 1.62, "highest_filled_orbital": {"eV": 5.14, "percent_on_the_guest": 40}, "lowest_empty_orbital": {"eV": 8.5, "percent_on_the_guest": 44}}, "-3": {"nearest_atoms_Å": {"O": [2.17, 2.18, 2.18], "F": [2.25], "Y": [2.94, 2.96, 3.14, 3.15]}, "guest_off_its_site_Å": 0.9, "largest_move_of_a_host_atom_Å": 0.26, "the_cell's_moment_μB": 3, "moment_on_the_guest_μB": 2.3, "highest_filled_orbital": {"eV": 5.42, "percent_on_the_guest": 32}, "lowest_empty_orbital": {"eV": 8.74, "percent_on_the_guest": 3}}, "-4": {"nearest_atoms_Å": {"O": [2.07, 2.15, 2.35, 2.38], "Y": [2.76, 3.19], "F": [3.02, 3.04]}, "guest_off_its_site_Å": 0.76, "largest_move_of_a_host_atom_Å": 0.55, "the_cell's_moment_μB": 2, "moment_on_the_guest_μB": 1.72, "highest_filled_orbital": {"eV": 5.79, "percent_on_the_guest": 25}, "lowest_empty_orbital": {"eV": 8.73, "percent_on_the_guest": 28}}}}}, "structure": {"host": {"relaxed_in": "r²SCAN", "relaxed_by": "our DFT code", "cell": {"a": 3.796, "c": 18.899}, "sites": [["Y", "6c", 0, 0, 0.2415], ["O", "6c", 0, 0, 0.1213], ["F", "6c", 0, 0, 0.3695]], "starting_structure": "a measured one from the Crystallography Open Database"}, "defect_in_r²SCAN": {"supercell_vectors_Å": [[7.592, -6.575, 0.0], [-7.592, -2.192, 6.3], [-1.898, -7.671, -6.3]], "the_16_nearest_atoms_from_the_guest_by_charge_Å": {"+2": [["O", 0.01, -1.87, -0.26], ["O", 1.63, 0.92, -0.25], ["O", -1.63, 0.94, -0.23], ["O", -0.02, 0.03, -2.04], ["F", 0.01, 0.01, 2.11], ["F", 0.03, 2.4, 1.27], ["F", -2.06, -1.22, 1.3], ["F", 2.09, -1.22, 1.32], ["Y", 0.01, -2.2, -2.7], ["Y", 1.91, 1.1, -2.72], ["Y", -1.92, 1.11, -2.73], ["Y", -1.84, 3.34, 0.21], ["Y", -3.82, -0.05, 0.22], ["Y", 1.88, 3.34, 0.21], ["Y", 3.84, -0.04, 0.23], ["Y", -1.97, -3.31, 0.23]], "+1": [["O", -1.72, 0.88, -0.28], ["O", 1.74, 0.86, -0.31], ["O", 0.01, -2.0, -0.38], ["O", -0.01, -0.03, -2.12], ["F", 0.0, -0.01, 2.28], ["F", 0.02, 2.27, 1.19], ["F", -2.03, -1.27, 1.27], ["F", 2.04, -1.26, 1.28], ["Y", 1.9, 1.04, -2.71], ["Y", -1.9, 1.03, -2.72], ["Y", 0.01, -2.25, -2.69], ["Y", -1.86, 3.25, 0.18], ["Y", 1.89, 3.26, 0.18], ["Y", -3.81, -0.1, 0.19], ["Y", 3.82, -0.09, 0.18], ["Y", 1.93, -3.33, 0.18]], "0": [["O", 0.0, -2.1, -0.47], ["O", -1.82, 1.06, -0.47], ["O", 1.82, 1.05, -0.47], ["O", 0.0, 0.01, -2.21], ["F", 0.0, 0.0, 2.41], ["F", -1.9, -1.1, 1.1], ["F", 0.0, 2.2, 1.1], ["F", 1.9, -1.1, 1.1], ["Y", 0.0, -2.17, -2.76], ["Y", -1.89, 1.09, -2.76], ["Y", 1.89, 1.09, -2.76], ["Y", -1.88, 3.28, 0.07], ["Y", 1.88, 3.28, 0.07], ["Y", 1.9, -3.26, 0.07], ["Y", -3.78, -0.01, 0.07], ["Y", -1.9, -3.27, 0.06]], "-2, not settled": [["O", -0.7, 0.41, -1.89], ["O", -0.64, -1.95, 0.03], ["O", 1.38, 1.53, 0.05], ["F", 1.29, -0.78, 1.69], ["Y", -0.51, -1.85, -2.28], ["Y", 1.35, 1.38, -2.29], ["O", -2.64, 1.51, -0.08], ["F", -0.58, 0.37, 3.1], ["F", -2.64, -0.84, 1.65], ["F", -0.57, 2.71, 1.68], ["Y", 3.21, 0.29, 0.49], ["Y", 1.36, -2.93, 0.5], ["Y", -2.56, 1.48, -2.28], ["F", 1.34, -0.79, -3.41], ["O", 1.36, -3.05, -1.76], ["O", 3.32, 0.37, -1.79]], "-3, not settled": [["O", -1.75, 0.99, 0.26], ["O", 0.47, -0.29, -2.12], ["O", 0.46, -2.26, -0.01], ["O", 2.2, 0.71, -0.01], ["F", 0.31, 1.94, 1.64], ["F", -1.62, -1.31, 1.69], ["Y", -1.49, 0.84, -2.16], ["F", 0.33, -0.23, 3.11], ["Y", 2.22, 0.93, -2.26], ["Y", 0.29, -2.41, -2.27], ["F", 2.47, -1.45, 1.76], ["Y", -1.57, 3.11, 0.54], ["Y", -3.49, -0.24, 0.55], ["Y", 2.11, 2.93, 0.53], ["Y", -1.51, -3.33, 0.51], ["O", -1.63, 3.12, -1.75]]}}}, "notes": {"on all the methods": ["Charges from +2 to −4 were calculated, in a supercell of 66 atoms whose images lie 10.0 Å apart. There, at one mean-value k-point, away from Γ, VASP relaxed 119 defect structures with PBEsol, and then, with r²SCAN, the best at each charge that the defect held. A relaxation stops, often at its first step in the second functional, once it is predicted to gain under 4 meV more in the first or 8 meV in the second (16 after its first step), and that gain is counted. One that runs out of steps may have up to 50 meV left. The size correction (after Kumagai and Oba) uses a static permittivity of 11.8 to 12.6 by axis. Of the structures in PBEsol, 60 began from random distortions, at charges of +2, +1, 0, −1, −2, −3 and −4. Where PBEsol left other forms near the best there, the lowest few were relaxed in r²SCAN too. Last, 16 in PBEsol began from the best structure of a nearby charge. That stage found no clearly lower state that is counted. Since the first supercell's size can decide between close structures, seven more of them, at charges of −1, −2, −3 and −4, were relaxed in r²SCAN in a larger one too. No clearly lower state came of that.", "Only the nearest neighbours are listed, so longer bonds may be left out.", "Every value leaves out spin–orbit coupling, which in r²SCAN hardly changes the host's gap.", "The host was relaxed with its symmetry kept. On a coarser k-mesh that both codes took, VASP's gap with the supercell's PAW files differs from our DFT code's in HSE06 by −0.002 eV (+0.0%), and in DD-RSH-CAM by +0.013 eV (+0.2%).", "DD-RSH-CAM's share of exact exchange comes from the electronic permittivity in r²SCAN, and wasn't made self-consistent. Fitted to the screening in the random-phase approximation on r²SCAN's bands, its inverse range is 1.47 Å⁻¹.", "The search can still miss a lower structure. In 91 settled defects of a random sample, twelve further random starting structures at each charge that they held lowered the least energy at some Fermi level by over 0.1 eV in 11, in r²SCAN's first supercell. The median of those falls was 0.4 eV (17% of the gap), and the largest 1.9 eV. Counting unstable charges too, 27 of 424 states fell by over 0.1 eV. This record's values include no such further random structures.", "To scale any error here, 0.1 eV is 1.5% of this crystal's gap in HSE06. The tests and other runs of ours that the methods' notes cite mostly used earlier builds of the programs."], "on r²SCAN": ["Aligned by the mean electrostatic potential, HSE06's valence-band top lies 0.74 eV below r²SCAN's, and its conduction-band bottom 0.39 eV above r²SCAN's, whose gap is 5.50 eV with the supercell's settings. Unless it is said below, a deep level stays put while those edges move, so its depth changes by that edge's shift.", "With r²SCAN, VASP also relaxed the states that are stable or nearly so in a larger supercell, of 132 atoms whose images lie 12.8 Å apart, and corrected them likewise. That changed their energies by +0.13 eV at +2, +0.04 eV at +1, −0.01 eV at 0, +0.02 eV at −1, 0.00 eV at −2, +0.13 eV at −3 and +0.22 eV at −4. The results include those changes, while the structures and the relaxation that follows a capture are the first cell's. Any other charge takes the change of the nearest one that was repeated. Counting from the valence-band top, the first cell alone gave (+2/+1) at 3.91 eV; (+1/0) at 4.31 eV; (0/−2) at 6.11 eV; (−2/−3) at 6.19 eV; (−3/−4) at 6.57 eV. A still larger cell might move (−2/−3) and the formation energy by up to as much again, either way.", "The level (0/−2) takes more than one electron at once, but there the charge −1 lies 0.03 eV higher, so near that a negative U isn't shown.", "At a charge of +2, it has 4 O at 1.89 to 2.04 Å and 1 F at 2.11 Å, where Y had 4 O at 2.26 Å and 4 F at 2.43 Å (of which 3 F are now 2.72 to 2.76 Å away). At a charge of +1, with one unpaired electron and 90% of the atoms' spin on one Nb, it has 4 O at 1.95 to 2.12 Å and 2 F at 2.28 to 2.56 Å, where Y had 4 O at 2.26 Å and 4 F at 2.43 Å (of which 2 F are now 2.72 Å away). At a charge of 0, with two unpaired electrons and 90% of the atoms' spin on one Nb, it has 4 O at 2.16 to 2.21 Å and 4 F at 2.41 to 2.46 Å, where Y had 4 O at 2.26 Å and 4 F at 2.43 Å. At a charge of −2, with two unpaired electrons and 81% of the atoms' spin on one Nb, it has 3 O at 2.05 Å and 1 F at 2.26 Å, where Y had 4 O at 2.26 Å and 4 F at 2.43 Å (of which 1 O is now 3.04 Å away and 3 F are now 3.18 to 3.24 Å away), and lies 0.9 Å off the site. At a charge of −3, with one unpaired electron and 83% of the atoms' spin on one Nb, it has 4 O at 2.03 to 2.31 Å and 1 F at 2.56 Å, where Y had 4 O at 2.26 Å and 4 F at 2.43 Å (of which 3 F are now 2.69 to 3.36 Å away), and lies 0.7 Å off the site.", "At a charge of +1 the defect can capture a hole from the valence-band top, which frees 3.83 eV. The atoms then move, by 2.1 amu^½ Å in mass-weighted distance, and give 1.29 eV to phonons, so the emission peaks at 2.54 eV. Of that relaxation, 0.51 eV is the correction for the cell's size, mostly for the ions' polarisation beyond it. The motion and its forces are only those within the cell. By the forces that set off that motion, the phonons' mean energy is 70 meV, and so the Huang–Rhys factor is 18. That makes the band 0.71 eV wide at half its height in the cold, and 0.76 eV at 300 K. The two states' parabolas cross 1.3 eV up, which is the classical barrier to capture without light. Any error in HSE06's gap passes into these energies. Stiff modes rule the phonons' mean energy, so the Huang–Rhys factor is a lower bound. This isn't the light of a transition within Nb's own d or f shells, which wasn't calculated. The hole is taken from its band's edge, though by this method it first traps itself in this crystal, by 0.97 eV, which would lower the zero-phonon line by as much. In our tests of an earlier version of this method in GaN, emission peaks were 0.15 to 0.9 eV too low, or 4 to 26% of its gap.", "Where Nb has a partly filled d or f shell, its levels are less sure, since r²SCAN misplaces such a shell. The spin isn't settled, since in the first supercell, with no unpaired electrons the charge of −2 lies only about 0.03 eV higher than with two; and with three unpaired electrons the charge of −3 lies only about 0.03 eV higher than with one.", "F₂ and O₂ are taken as no richer than at 1000 K and 1 bar, and all else is at 0 K. With the Fermi level less than 3.13 eV above the valence-band top its energy is below zero, so it would form until it had pushed the Fermi level back.", "At a charge of −4, where it isn't stable, the last carriers may be the band's own, which only so small a cell holds near the defect. The size correction reaches 1.7 eV in the first supercell, so the energy at a charge of −4 is less sure. The level (−2/−3) lies inside r²SCAN's own conduction band, and would leave the gap if it moved with that edge to HSE06's. By this method, the last electron at a charge of −2 and −3 is bound hardly more deeply, if at all, than one that traps itself in the perfect crystal, which gains perhaps 0.66 eV with its self-interaction avoided. So it may belong or pass to the host, and those charges may not be stable. HSE06 often makes so wide a gap too narrow, by a few tenths of an eV or, in the widest, by over 2 eV, so levels may lie further from one edge or both than is given, and one just inside the true gap may be missed. The edges' error also passes into the formation energies of charged states, and of those with a shallow or localised carrier.", "The search was cut short on the side of more negative charges, so one that isn't counted may be stable near the conduction band.", "The chemical potentials rest on energies at 0 K in r²SCAN, by our DFT code, of the elements, the host and any competing phases, each relaxed within its symmetry and searched for lower magnetic states in small cells. Those phases were picked from lists of known and predicted crystals by earlier calculations and learned potentials' estimates, so one may have been missed. Unmeasured cells that seem to be only the host with a little of the guest weren't counted.", "The formation energy depends only on the difference between the two chemical potentials, and other pairs may give the same.", "The potentials depend on a compound of which our lists have no measured structure. If it isn't really so stable, the defect would usually cost less."], "on HSE06": ["Our DFT code then relaxed the perfect cell and twelve of the defect's structures in HSE06, on the same lattice. The perfect cell's atoms moved by up to 0.01 Å, which gained 0.02 eV, and the defect's structures were given the same moves beforehand. The valence-band top and the gap of 6.64 eV are HSE06's by our DFT code for the crystal's own cell, whose atoms were relaxed likewise, but on a k-mesh and with its symmetry kept. That hardly changed the gap.", "At each structure's end our DFT code searched for a lower electronic state, with the net spin free. The atoms were held in that search, so it can miss a state that is lower only once they have moved. For the states that count it found none more than 0.03 eV lower.", "At a charge of −1 the defect was also relaxed from the structure and spin that it has in DD-RSH-CAM, which gave no clearly lower state that it holds tightly.", "With r²SCAN, VASP also relaxed the states that are stable or nearly so in a larger supercell, of 132 atoms whose images lie 12.8 Å apart, and corrected them likewise. That changed their energies by +0.13 eV at +2, +0.04 eV at +1, −0.01 eV at 0, +0.02 eV at −1, 0.00 eV at −2, +0.13 eV at −3 and +0.22 eV at −4. HSE06 wasn't run in that cell, and its energies at those charges are given the same changes. A still larger cell might move a level by up to as much again, either way. Any other charge takes the change of the nearest one that was repeated.", "As the Fermi level rises through the gap, the defect's charge goes from +2 to +1, then 0, then −2, then −3. (+2/+1) lies 3.79 eV above the valence-band top and 2.85 eV below the conduction-band bottom. (+1/0) lies 4.30 eV above the valence-band top and 2.34 eV below the conduction-band bottom. (0/−2) lies 6.08 eV above the valence-band top and 0.56 eV below the conduction-band bottom. It takes more than one electron at once (negative U), and there the charge −1 lies 0.13 eV higher. (−2/−3) lies 6.45 eV above the valence-band top and 0.19 eV below the conduction-band bottom.", "Counting from the valence-band top, the study from r²SCAN's energies, in the same gap, has (+2/+1) at 3.83 eV; (+1/0) at 4.26 eV; (0/−2) at 6.12 eV; (−2/−3) at 6.31 eV.", "At a charge of +2, it has 4 O at 1.87 to 2.02 Å and 1 F at 2.12 Å, where Y had 4 O at 2.26 Å and 4 F at 2.43 Å (of which 3 F are now 2.73 to 2.77 Å away). At a charge of +1, with one unpaired electron and 81% of the atoms' spin on one Nb, it has 4 O at 1.95 to 2.10 Å and 2 F at 2.29 to 2.57 Å, where Y had 4 O at 2.26 Å and 4 F at 2.43 Å (of which 2 F are now 2.71 Å away). At a charge of 0, with two unpaired electrons and 82% of the atoms' spin on one Nb, it has 4 O at 2.16 to 2.21 Å and 4 F at 2.40 to 2.45 Å, where Y had 4 O at 2.26 Å and 4 F at 2.43 Å. At a charge of −2, with two unpaired electrons and 75% of the atoms' spin on one Nb, it has 3 O at 2.05 Å and 1 F at 2.26 Å, where Y had 4 O at 2.26 Å and 4 F at 2.43 Å (of which 1 O is now 3.05 Å away and 3 F are now 3.17 to 3.23 Å away), and lies 0.8 Å off the site. At a charge of −3, with three unpaired electrons and 71% of the atoms' spin on one Nb, it has 3 O at 2.18 Å and 1 F at 2.27 Å, where Y had 4 O at 2.26 Å and 4 F at 2.43 Å (of which 1 O is now 3.06 Å away and 3 F are now 3.20 to 3.27 Å away), and lies 0.9 Å off the site.", "The defect's own relaxation in HSE06 gained 0.02 eV at +2, 0.01 eV at +1, 0.01 eV at 0, 0.02 eV at −1, 0.01 eV at −2, 0.05 eV at −3 and 0.03 eV at −4.", "At a charge of +1 the defect can capture a hole from the valence-band top, which frees 3.79 eV. The atoms then move, by 2.2 amu^½ Å in mass-weighted distance, and give 1.41 eV to phonons, so the emission peaks at 2.39 eV. Of that relaxation, 0.53 eV is the correction for the cell's size, mostly for the ions' polarisation beyond it. The motion and its forces are only those within the cell. By the forces that set off that motion, the phonons' mean energy is 70 meV, and so the Huang–Rhys factor is 20. That makes the band 0.74 eV wide at half its height in the cold, and 0.79 eV at 300 K. The two states' parabolas cross 1.0 eV up, which is the classical barrier to capture without light. Any error in HSE06's gap passes into these energies. Stiff modes rule the phonons' mean energy, so the Huang–Rhys factor is a lower bound. This isn't the light of a transition within Nb's own d or f shells, which wasn't calculated. This hybrid's light, as it's calculated here, wasn't checked against measurement.", "Where Nb has a partly filled d or f shell, its levels are less sure, since its starting structures and spins come from semilocal functionals, and a hybrid too can misplace such a shell. That near the conduction-band bottom, and at so high a charge, (−2/−3) may not lie in the gap at all, given the error of the correction for the cell's size.", "In the study in r²SCAN, the last electron at a charge of −2 and −3 is bound hardly more deeply, if at all, than one that traps itself in the perfect crystal, which gains perhaps 0.66 eV with its self-interaction avoided. So it may belong or pass to the host, and those charges may not be stable. HSE06 often makes so wide a gap too narrow, by a few tenths of an eV or, in the widest, by over 2 eV, so levels may lie further from one edge or both than is given, and one just inside the true gap may be missed.", "The search was cut short on the side of more negative charges, so one that isn't counted may be stable near the conduction band."], "on DD-RSH-CAM": ["Our DFT code then relaxed the perfect cell and eleven of the defect's structures in DD-RSH-CAM, on the same lattice. The perfect cell's atoms moved by up to 0.01 Å, which gained 0.02 eV, and the defect's structures were given the same moves beforehand. The valence-band top and the gap of 8.52 eV are DD-RSH-CAM's by our DFT code for the crystal's own cell, whose atoms were relaxed likewise, but on a k-mesh and with its symmetry kept. That hardly changed the gap. DD-RSH-CAM's share of exact exchange falls from 100% at short range to 31% at long range, which is the inverse of the crystal's electronic permittivity, and is half way between at 0.3 Å.", "At each structure's end our DFT code searched for a lower electronic state, with the net spin free. The atoms were held in that search, so it can miss a state that is lower only once they have moved. For the states that count it found none more than 0.03 eV lower.", "With r²SCAN, VASP also relaxed the states that are stable or nearly so in a larger supercell, of 132 atoms whose images lie 12.8 Å apart, and corrected them likewise. That changed their energies by +0.13 eV at +2, +0.04 eV at +1, −0.01 eV at 0, +0.02 eV at −1, 0.00 eV at −2, +0.13 eV at −3 and +0.22 eV at −4. DD-RSH-CAM wasn't run in that cell, and its energies at those charges are given the same changes. A still larger cell might move a level by up to as much again, either way. Any other charge takes the change of the nearest one that was repeated.", "As the Fermi level rises through the gap, the defect's charge goes from +2 to +1, then 0, then −2, then −3, then −4. (+2/+1) lies 4.88 eV above the valence-band top and 3.64 eV below the conduction-band bottom. (+1/0) lies 5.37 eV above the valence-band top and 3.16 eV below the conduction-band bottom. (0/−2) lies 7.35 eV above the valence-band top and 1.18 eV below the conduction-band bottom. It takes more than one electron at once (negative U), and there the charge −1 lies 0.12 eV higher. (−2/−3) lies 7.63 eV above the valence-band top and 0.89 eV below the conduction-band bottom. (−3/−4) lies 8.18 eV above the valence-band top and 0.35 eV below the conduction-band bottom.", "Counting from the valence-band top, the study from r²SCAN's energies, in HSE06's gap of 6.6 eV, has (+2/+1) at 3.83 eV; (+1/0) at 4.26 eV; (0/−2) at 6.12 eV; (−2/−3) at 6.31 eV. That puts (+2/+1) 2.81 eV, (+1/0) 2.38 eV, (0/−2) 0.52 eV and (−2/−3) 0.32 eV below HSE06's conduction-band bottom.", "At a charge of +2, it has 4 O at 1.86 to 2.01 Å and 1 F at 2.09 Å, where Y had 4 O at 2.26 Å and 4 F at 2.43 Å (of which 3 F are now 2.78 to 2.82 Å away). At a charge of +1, with one unpaired electron and 82% of the atoms' spin on one Nb, it has 4 O at 1.93 to 2.08 Å and 2 F at 2.28 to 2.59 Å, where Y had 4 O at 2.26 Å and 4 F at 2.43 Å (of which 2 F are now 2.74 Å away). At a charge of 0, with two unpaired electrons and 83% of the atoms' spin on one Nb, it has 4 O at 2.17 to 2.21 Å and 4 F at 2.40 to 2.45 Å, where Y had 4 O at 2.26 Å and 4 F at 2.43 Å. At a charge of −2, with two unpaired electrons and 78% of the atoms' spin on one Nb, it has 3 O at 2.07 Å and 1 F at 2.25 Å, where Y had 4 O at 2.26 Å and 4 F at 2.43 Å (of which 1 O is now 3.11 Å away and 3 F are now 3.21 to 3.26 Å away), and lies 0.9 Å off the site. At a charge of −3, with three unpaired electrons and 74% of the atoms' spin on one Nb, it has 3 O at 2.18 Å and 1 F at 2.25 Å, where Y had 4 O at 2.26 Å and 4 F at 2.43 Å (of which 1 O is now 3.17 Å away and 3 F are now 3.21 to 3.29 Å away), and lies 0.9 Å off the site.", "The defect's own relaxation in DD-RSH-CAM gained 0.08 eV at +2, 0.03 eV at +1, 0.01 eV at 0, 0.07 eV at −1, 0.04 eV at −2, 0.14 eV at −3 and 0.10 eV at −4.", "At a charge of +1 the defect can capture a hole from the valence-band top, which frees 4.88 eV. The atoms then move, by 2.4 amu^½ Å in mass-weighted distance, and give 1.61 eV to phonons, so the emission peaks at 3.27 eV. Of that relaxation, 0.56 eV is the correction for the cell's size, mostly for the ions' polarisation beyond it. The motion and its forces are only those within the cell. By the forces that set off that motion, the phonons' mean energy is 71 meV, and so the Huang–Rhys factor is 23. That makes the band 0.79 eV wide at half its height in the cold, and 0.85 eV at 300 K. The two states' parabolas cross 1.7 eV up, which is the classical barrier to capture without light. Any error in DD-RSH-CAM's gap passes into these energies. Stiff modes rule the phonons' mean energy, so the Huang–Rhys factor is a lower bound. This isn't the light of a transition within Nb's own d or f shells, which wasn't calculated. This hybrid's light, as it's calculated here, wasn't checked against measurement.", "Where Nb has a partly filled d or f shell, its levels are less sure, since its starting structures and spins come from semilocal functionals, and a hybrid too can misplace such a shell. The search stops at a charge of −4, though the defect may have room for more electrons. So a level may be missing where the Fermi level is high.", "In the study in r²SCAN, the last electron at a charge of −2, −3 and −4 is bound hardly more deeply, if at all, than one that traps itself in the perfect crystal, which gains perhaps 0.66 eV with its self-interaction avoided. So it may belong or pass to the host, and those charges may not be stable. In our tests on oxides of Zn, Cd or main-group metals, DD-RSH-CAM's gap was usually wider than the measured one, in nine of them by 0.7 eV on average. So this gap may be too wide, and levels may lie nearer one edge or both than is given."]}, "run_times": ["HSE06 single point, with a search for lower states, in our DFT code, 2 runs (66 atoms): 142 to 251 s each on 8 vCPUs (AMD EPYC).", "HSE06 relaxation, with a search for lower states, in our DFT code, 13 runs (66 atoms): 174 to 1,291 s each on 8 vCPUs (AMD EPYC, Intel Xeon).", "HSE06 band edges of the host in our DFT code (6 atoms): 12 s on 16 vCPUs (AMD EPYC).", "HSE06 relaxation of the host's own cell in our DFT code (6 atoms): 43 s on 8 vCPUs (AMD EPYC).", "HSE06 band edges of the host in our DFT code (6 atoms): 22 s on 8 vCPUs (AMD EPYC).", "DD-RSH-CAM single point, with a search for lower states, in our DFT code, 2 runs (66 atoms): 169 to 415 s each on 8 vCPUs (AMD EPYC).", "DD-RSH-CAM relaxation, with a search for lower states, in our DFT code, 12 runs (66 atoms): 368 to 6,000 s each on 8 vCPUs (AMD EPYC, Intel Xeon).", "DD-RSH-CAM band edges of the host in our DFT code (6 atoms): 27 s on 16 vCPUs (AMD EPYC).", "DD-RSH-CAM relaxation of the host's own cell in our DFT code (6 atoms): 59 s on 8 vCPUs (AMD EPYC).", "DD-RSH-CAM band edges of the host in our DFT code (6 atoms): 104 s on 8 vCPUs (Intel Xeon).", "HSE06 single point of a reference in our DFT code, 2 runs (1 to 2 atoms): 20 to 32 s each on 8 vCPUs (AMD EPYC).", "r²SCAN single point, with a search for lower states, in our DFT code, 6 runs (66 atoms): 31 to 363 s each on 8 vCPUs (AMD EPYC, Intel Xeon).", "r²SCAN single point of a reference in our DFT code, 2 runs (1 to 2 atoms): 7 to 15 s each on 8 vCPUs (AMD EPYC, Intel Xeon).", "G₀W₀ of the host in our DFT code (6 atoms): 42 s on 16 vCPUs (AMD EPYC).", "G₀W₀ of a doped supercell in our DFT code (66 atoms): 54 s on 16 vCPUs (Intel Xeon)."]}